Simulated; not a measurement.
{"formula": "AgZn2Al6", "space_group": "C2/c", "property": "orbital make-up of the electronic states", "method": {"name": "r²SCAN, with Löwdin's projections of the states", "program": "our DFT code", "known_error": "In our tests on 61 crystals, our DFT code and VASP agreed within 0.05 eV on a centre and 1 point on a share nine times in ten, but another choice of orbitals often changes a share by 10 to 60% of itself, and typically moves a centre by 0.1 eV, or by 0.3 for an early metal's d and 0.7 for a metal's p."}, "notes": ["Our DFT code projects the states on free atoms' orbitals, made orthogonal by Löwdin's method, and our own script averages over energy, so counts and shares are approximate.", "A shell's centre is the mean energy of the middle 80% of its filled states, over all its element's atoms, and its marks are the means around their 10% and 90% points. Its count includes its share of the bonds, so a formally empty shell has one too.", "In our tests against measurement (in arXiv:1505.05245 and arXiv:2007.11150), r²SCAN put the d states of Zn and Cd 1.6 to 3.2 eV too high.", "Energies are from the Fermi level, and states are counted down to −12 eV, or −17 for Zn 3d and Al 3p. A shell may have gaps between its marks, so its centre is a mean and needn't be a level. Weight in a distant band can pull a mark far out, and the centre too.", "Densities of states are of both spins, and are converged to about 5%, except beside narrow peaks and in dips. Those at the Fermi level are averaged over about 0.1 eV, so beside a steep edge they take in its tail."], "caution": "Some of these results are doubtful; see the notes after them.", "values": {"filled_shells": {"Ag 4d": {"electrons_per_atom": 9.7, "centre_eV": -5.99, "lower_mark_eV": -6.8, "upper_mark_eV": -4.6}, "Zn 3d": {"electrons_per_atom": 9.9, "centre_eV": -8.14, "lower_mark_eV": -8.6, "upper_mark_eV": -7.6}, "Al 3p": {"electrons_per_atom": 2.3, "centre_eV": -4.32, "lower_mark_eV": -8.7, "upper_mark_eV": -0.8}}, "states_at_the_fermi_level_per_eV_per_atom": 0.34, "mean_states_per_eV_per_atom_in_ranges_from_the_fermi_level": {"−1.5 to 0 eV": 0.34, "−0.3 to 0 eV": 0.33, "0 to 0.3 eV": 0.33, "0 to 1.5 eV": 0.35}, "shares_at_the_fermi_level_percent": {"Al 3p": 54, "Ag 4d": 3, "Zn 3d": 1, "the rest": 42}, "states_at_the_fermi_level_per_eV_per_atom_of_its_element": {"Ag 4d": 0.078, "Zn 3d": 0.013, "Al 3p": 0.28}}, "structure": {"cell": {"a": 10.129, "b": 11.12, "c": 5.294, "beta": 99.57}, "sites": [["Ag", "4e", 0, 0.0771, 0.25], ["Zn", "8f", 0.1127, 0.4878, 0.4107], ["Al", "8f", 0.0368, 0.2873, 0.0073], ["Al", "8f", 0.173, 0.1017, 0.7586], ["Al", "8f", 0.2456, 0.3339, 0.7152]], "relaxed_in": "r²SCAN", "starting_structure": "a calculated one from the Alexandria database"}, "ground_state": {"method": "r²SCAN", "program": "our DFT code", "energy_above_hull_meV_per_atom": 125, "magnetic_order": "none"}, "notes_on_the_results": {"notes": ["Within 1.5 eV of the Fermi level the density of states, per eV and atom and averaged over about 0.1 eV, is highest (0.38) at +1.10 eV. Within 1.5 eV of the Fermi level it is lowest (0.32) at −0.65 eV.", "The rest of the states lies in shells that aren't named, such as most elements' outer s, or in no orbital, as between the atoms. At the Fermi level it is so large that the named shells are a poor description. Most metals' empty p shells aren't projected on, so their neighbours' counts and shares take in part of that weight."]}, "run_times": {"this_property": ["Our DFT code, r²SCAN single point with density of states (18 atoms, 175 k-points, 1,053-point k-mesh for the density of states): 66 s on 16 vCPUs (Intel Xeon)."]}}